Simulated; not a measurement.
{"formula": "ZnSeO3", "space_group": "Pnma", "property": "doping limits", "method": {"name": "r²SCAN supercells of the charged native defects, at one k-point, corrected for their size, and set against HSE06's band edges", "program": "VASP 6.6.1, with our DFT code for the band edges and the permittivity, and pydefect 0.10.1 for the correction", "known_error": "Where two crystals' limits differed by 0.75 eV or more, the one with the lower value had reached the higher measured carrier density in 26 of 26 p-type pairs, mostly against three oxides, and 36 of 47 n-type ones, and in wide gaps the limits can be too hopeful by 0.7 eV or more."}, "notes": ["The limits are from vacancies of Zn, Se and O; the vacancy of a whole SeO₃ ion; interstitial Zn, Se and O; the antisites O on Zn, O on Se, Zn on O, Se on O, Se on Zn and Zn on Se. Net charges are in brackets, with any spin. With its electrons paired, each is taken at its usual charges, or, if it has none, at growing charges of both signs, up to one that is too great for it, and beyond 4 only as far as its ions' full charges lead. Unpaired electrons are tried where one of those states has a level for them. A listed state needn't be the defect's stable one anywhere in the gap, and at a high charge may include carriers that the host traps beside it. No molecular ion was calculated as an interstitial. The supercell has 80 atoms, and its images lie 10.1 Å apart. There, at one mean-value k-point, away from Γ, VASP relaxed 104 defect structures with PBEsol, and then, with r²SCAN, each defect's best at each charge that it held. A relaxation stops, often at its first step in the second functional, once it is predicted to gain under 4 meV more in the first or 8 meV in the second, and that gain is counted. One that runs out of steps may have up to 50 meV left. The size correction (after Kumagai and Oba) uses a static permittivity of 10 to 21 by axis.", "A limit is the Fermi level at which the first of these native defects costs nothing, and says nothing of whether a dopant dissolves or is shallow.", "The remaining notes are on the crystal's structure and ground state.", "A real form can lie above another if it is made at high pressure or temperature. DFT can also misrank two forms, as r²SCAN puts rutile above anatase, and hcp Co above bcc.", "The gap in r²SCAN is typically 20 to 30% too narrow, by our tests."], "caution": "Some of these results are doubtful; see the notes after them.", "structure": {"cell": {"a": 5.929, "b": 7.661, "c": 5.046}, "sites": [["Zn", "4a", 0, 0, 0], ["Se", "4c", 0.0271, 0.25, 0.484], ["O", "4c", 0.0743, 0.25, 0.8203], ["O", "8d", 0.1878, 0.0777, 0.3679]], "relaxed_in": "r²SCAN", "starting_structure": "a calculated one from the Materials Project"}, "values": {"host_band_gap_eV": 5.18, "p_type_limit_above_valence_band_eV": 0.99, "n_type_limit_below_conduction_band_eV": 2.47, "growth_for_these_limits": "the best for each doping"}, "ground_state": {"method": "r²SCAN", "program": "our DFT code", "energy_above_hull_meV_per_atom": 44, "magnetic_order": "none"}, "notes_on_the_results": {"notes": ["Aligned by the mean electrostatic potential, HSE06's valence-band top lies 0.59 eV below r²SCAN's, and its conduction-band bottom 0.41 eV above r²SCAN's, whose gap is 4.18 eV with the supercell's settings. The chemical potentials are bounded by the crystal's competing phases, calculated in our DFT code with r²SCAN at 0 K, and by O₂ at 1000 K and 1 bar, with free energies from CODATA and the NIST-JANAF tables. Any lower form of its own formula is ignored.", "p-type limit: 0.99 eV, counted from the valence-band top into the gap. With the Fermi level there, the O vacancy (2+) costs nothing. This is in the growth that favours p-type doping most, with chemical potentials, counted from the elements at 0 K, of −2.17 eV for Zn, −0.27 eV for Se and −1.10 eV for O, in equilibrium with O₂ gas at 1000 K and 1 bar and solid ZnO from the Materials Project.", "In that growth, with the Fermi level at the valence-band top, the formation energies, in the order in which the donors would pin it, are −1.98 eV for the O vacancy (2+), −1.57 eV for the SeO₃ vacancy (2+), −2.38 eV for Se on O (5+, spin 1/2), −0.92 eV for Se on Zn (2+), −2.76 eV for Se on O (6+), −1.65 eV for Zn on O (4+), −0.38 eV for the O vacancy (+, spin 1/2), −1.13 eV for Se on O (4+), −1.69 eV for interstitial Se (6+), −1.02 eV for Se on Zn (4+), −0.43 eV for interstitial Zn (2+), −0.58 eV for Se on Zn (3+, spin 1/2), −0.56 eV for Se on O (3+, spin 1/2), −0.14 eV for Zn on O (3+, spin 1/2), −0.14 eV for interstitial Se (4+), 0.15 eV for Se on O (2+), 0.30 eV for interstitial Se (3+, spin 1/2), 0.62 eV for Zn on O (2+), 1.64 eV for Se on O (+, spin 1/2), 1.67 eV for Se on Zn (+, spin 1/2), 2.30 eV for interstitial Zn (+, spin 1/2), 5.22 eV for O on Zn (2+), 3.43 eV for Zn on O (+, spin 1/2) and 4.45 eV for O on Zn (+, spin 1/2). Where a defect costs more at a greater charge, by these energies it never takes that charge with the Fermi level in the gap. Around the O vacancy (2+), its nearest Se (at first 1.73 Å away) moves about 0.7 Å outwards, and its nearest Zn (at first 2.06 Å away) moves about 0.3 Å outwards.", "n-type limit: 2.47 eV, counted from the conduction-band bottom into the gap. With the Fermi level there, the Zn vacancy (2−) costs nothing. This is in the growth that favours n-type doping most, with chemical potentials, counted from the elements at 0 K, of −2.04 eV for Zn, 0.00 eV for Se and −1.24 eV for O, in equilibrium with elemental Se and solid ZnO from the Materials Project.", "In that growth, with the Fermi level at the conduction-band bottom, the formation energies, in the order in which the acceptors would pin it, are −4.95 eV for the Zn vacancy (2−), −3.73 eV for Zn on Se (2−), −6.80 eV for the Se vacancy (4−), −5.44 eV for O on Se (4−), −3.63 eV for the Se vacancy (3−, spin 1/2), −1.99 eV for interstitial O (2−), −2.61 eV for O on Se (3−, spin 1/2), −2.76 eV for Se on O (4−), −1.08 eV for O on Zn (2−), −1.97 eV for Zn on O (4−), −1.22 eV for Se on O (3−, spin 1/2), −0.22 eV for the Zn vacancy (−, spin 1/2), −0.41 eV for Se on O (2−), 0.02 eV for Zn on Se (−, spin 1/2), 0.31 eV for Zn on O (3−, spin 1/2), 0.29 eV for O on Se (2−), 0.61 eV for interstitial O (−, spin 1/2), 1.28 eV for Se on O (−, spin 1/2), 2.70 eV for Zn on O (2−), 1.43 eV for O on Zn (−, spin 1/2), 3.34 eV for O on Se (−, spin 1/2) and 4.67 eV for Zn on O (−, spin 1/2). For O on Zn (4−) and O on Se (6−) there is only a rough estimate from PBEsol, by which each would pin the Fermi level later. Around the Zn vacancy (2−), its 6 nearest O (at first 2.06 to 2.25 Å away) move about 0.2 Å outwards.", "HSE06 often falls short in a gap this wide. DD-RSH-CAM, a hybrid whose exact exchange follows the crystal's screening in r²SCAN, puts the band edges 6.3 eV apart, by our DFT code and without spin–orbit coupling. In oxides that is often 0.5 eV or more too wide. With its edges in place of HSE06's, the same defects would give a p-type limit of 1.71 eV and an n-type limit of 2.91 eV. In our tests on four oxides and nitrides, published n-type limits lay within about 0.2 eV of DD-RSH-CAM's, and three p-type ones between the two hybrids'.", "Interstitial Se (5+), O on Zn (4+), O on Zn (3+), O on Se (2+) and O on Se (+) are left out, since each doesn't hold that charge here, and takes electrons from the valence band or from distant atoms. Whether a defect holds a charge was tested only in PBEsol or r²SCAN, so a state that is left out might be held with the Fermi level between r²SCAN's band edge and HSE06's. A hole or an electron in a wide orbital that is made of a band's own states is taken to move with that band's edge from r²SCAN to HSE06. The formation energies above include that change, which is 1.19 eV for O on Zn (2+), 0.59 eV for O on Zn (+, spin 1/2) and 0.59 eV for the Zn vacancy (−, spin 1/2).", "The remaining notes are on the crystal's structure and ground state.", "The crystal lies 44 meV per atom above another structure of this formula, a measured one (COD 9017370) in space group Pbca."]}, "run_times": {"this_property": ["Our DFT code, r²SCAN single point (20 atoms, 54 k-points): 9 s on 4 vCPUs (Intel Xeon 6975P-C).", "Our DFT code, HSE06 single point with band energies (20 atoms, 24 k-points, bands at 3 k-points): 77 s on 16 vCPUs (Intel Xeon).", "Our DFT code, r²SCAN single point with band energies (20 atoms, 96 k-points, bands at 4 k-points): 12 s on 4 vCPUs (Intel Xeon).", "Our DFT code, r²SCAN DFPT Γ-point phonons, permittivity and Born charges with their ground state (20 atoms, 54 k-points, further k-points of its own for the field's response): 56 s on 16 vCPUs (AMD EPYC).", "pydefect, finite-size charge corrections, 152 runs: 2 to 4 s each on 4 vCPUs, summing to 6.0 min.", "Our DFT code, r²SCAN DFPT permittivity and Born charges with their ground state (20 atoms, 54 k-points, further k-points of its own for the field's response): 12 s on 16 vCPUs (AMD EPYC).", "Our DFT code, RPA@r²SCAN dielectric matrix at one q-point with its ground state (20 atoms, 2 k-points, 956 empty bands, 150 eV screening cutoff): 16 s on 16 vCPUs (Intel Xeon).", "Our DFT code, DD-RSH-CAM single point (20 atoms, 24 k-points): 48 s on 16 vCPUs (Intel Xeon).", "Our DFT code, DD-RSH-CAM's screened stand-in single point with band energies (20 atoms, 24 k-points, bands at 3 k-points): 94 s on 16 vCPUs (Intel Xeon).", "Its runs, timed or not, include those on the perfect crystal, and any on an element, but not those behind its hull of competing phases."]}}